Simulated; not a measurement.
{"formula": "EuMn2Sb2", "space_group": "P-3m1", "property": "band gap", "method": {"name": "HSE06, without phonons or spin–orbit coupling", "program": "our DFT code", "known_error": "In our tests on three rock-salt chalcogenides of divalent europium, HSE06's gap was 1 to 1.5 eV narrower than the measured one, and we have no test on its other compounds."}, "notes": ["The least direct gap is taken within one spin.", "With divalent europium this gap depends on the code: VASP's is usually about 0.3 eV narrower than our DFT code's.", "HSE06 can hold up moments and open a false gap in a compound that is really a metal, as many with one d electron or a mixed valence are.", "HSE06 with spin–orbit coupling isn't set up here for magnets.", "Spin–orbit coupling, which is left out, may change this gap.", "The remaining notes are on the crystal's structure and ground state.", "r²SCAN can make the volume of a compound of divalent Eu 5% too small.", "r²SCAN+rVV10 can give a metal moments that are too large, or that the real one lacks, and can choose the wrong order.", "r²SCAN's large moments on Mn made several metals' volumes over 5% too large in our tests."], "caution": "The crystal's structure or ground state is in some doubt; see the notes after the results.", "values": {"band_gap_eV": 0.44, "gap_type": "indirect", "valence_top_at": "Γ", "conduction_bottom_at": "M", "least_direct_gap_eV": 1.58, "least_direct_gap_at": "M", "band_gap_with_spin_orbit_eV": null}, "structure": {"cell": {"a": 4.53, "c": 7.508}, "sites": [["Eu", "1a", 0, 0, 0], ["Mn", "2d", "1/3", "2/3", 0.3801], ["Sb", "2d", "1/3", "2/3", 0.741]], "relaxed_in": "r²SCAN+rVV10", "starting_structure": "a measured one from the Crystallography Open Database"}, "ground_state": {"method": "r²SCAN+rVV10", "program": "our DFT code", "energy_above_hull_meV_per_atom": 0, "band_gap_eV": 0.0, "band_gap_with_spin_orbit_eV": 0.0, "magnetic_order": "ferrimagnetic", "kind_of_order_is_decided_in_this_method": false}, "notes_on_the_results": {"notes": ["Both edges belong to the majority spin.", "The remaining notes are on the crystal's structure and ground state.", "The magnetic order is undecided, since the lowest states are too close to rank with confidence.", "In its magnetic order, a distortion shifts atoms by up to 0.02 Å, which is averaged out in the structure that is given.", "r²SCAN puts europium's filled 4f states too high, which often closes a gap, and then makes its magnetic order unreliable. In that functional the crystal's electrons nearly fill whole bands, so the real one may well be a semiconductor.", "Spin–orbit coupling takes the ground state's density of states at the Fermi level from 0.12 to 0.34 per eV per atom."]}, "run_times": {"this_property": ["Our DFT code, HSE06 single point with band energies, 3 runs (5 atoms, 144 k-points, spin-polarised): from 40 s (bands at 1 k-point) to 58 s (bands at 2 k-points) on 16 vCPUs (AMD EPYC), summing to 2.6 min.", "Our DFT code, PBEsol+U single point, 2 runs (5 atoms, 36 k-points, spin-polarised): 6 s each on 4 vCPUs (AMD EPYC).", "Our DFT code, PBEsol+U search for the lowest filling of the orbitals (5 atoms, 36 k-points, spin-polarised, light settings): 9 s on 4 vCPUs (AMD EPYC).", "Together these used 43 vCPU-minutes."]}}